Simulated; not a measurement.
{"formula": "MgHgTe2", "space_group": "R3m", "property": "surface energy and band edges", "of": {"face": "(0 1 -1 8)", "terminations": ["MgHgTe2, with MgHgTe2 at 2.28 Å beneath it as cut", "MgHgTe2, with MgHgTe2 at 2.28 Å beneath it as cut"]}, "method": {"name": "r²SCAN+rVV10 on a slab, with HSE06 for the band edges that are marked so", "program": "dft", "known_error": "In our tests on ten faces, ionisation energies were on average 0.4 eV off in HSE06 and 0.8 in r²SCAN, and up to 1.1 and 1.7 too low (MgO), and seven faces' affinities 0.3 and 0.4 eV off on average, and up to 0.9 and 1.2; the surface energy is untested."}, "notes": ["The cut breaks 3.4 Hg–Te (2.82 to 2.84 Å) and 3.4 Mg–Te (2.78 to 2.80 Å) bonds per nm², for the two new faces together.", "The slab's two sides end in the same planes, but their atoms may lie differently, so its energy and stress are their means, and any pair of numbers has one for each.", "The slab is bare and stoichiometric. A learned potential (PET-OMat) chose its cut and starting positions, from which r²SCAN+rVV10 relaxed it, with its middle held. A reconstruction may have been missed.", "The remaining notes are on the crystal's structure and ground state.", "The ground state's two gaps alone don't show whether spin–orbit coupling has inverted the bands.", "Without spin–orbit coupling, a narrow gap in r²SCAN+rVV10 of a compound of Sb, Te, Hg or Tl can be too wide as well as too narrow.", "With spin–orbit coupling a gap in r²SCAN+rVV10 is usually too narrow, unless the bands are inverted, so it needn't be nearer the real one than the gap without."], "caution": "Some of these results are doubtful; see the notes after them.", "values": {"mean_surface_energy_J_per_m2": 0.35, "ionisation_energy_eV": [5.5, 5.28], "electron_affinity_eV": [4.88, 4.66], "ionisation_energy_hse06_eV": [5.72, 5.5], "electron_affinity_hse06_eV": [4.69, 4.48], "mean_tensile_surface_stress_averaged_over_directions_N_per_m": 0.3, "outer_atoms_move_out_from_slab_middle_A": [{"Te": 0.22, "Hg": -0.65, "Mg": -0.57}, {"Te": 0.23, "Hg": -0.59, "Mg": -0.61}]}, "structure": {"cell": {"a": 4.598, "c": 22.305}, "sites": [["Mg", "3a", 0, 0, 0], ["Hg", "3a", 0, 0, 0.4982], ["Te", "3a", 0, 0, 0.371], ["Te", "3a", 0, 0, 0.8747]], "relaxed_in": "r²SCAN+rVV10", "starting_structure": "a calculated one from the Alexandria database", "slab": {"atoms": 40, "thickness_A": 22.8, "surface_cell": {"a": 4.6, "b": 12.96, "gamma": 90.0}}}, "ground_state": {"method": "r²SCAN+rVV10", "program": "dft", "energy_above_hull_meV_per_atom": 11, "magnetic_order": "none"}, "notes_on_the_results": {"notes": ["The values leave out spin–orbit coupling, which takes the crystal's gap from 0.63 to 0.39 eV, and can move both band edges. If it inverts the bands, the real face may have states that cross the gap.", "Another cut of this face gives 0.4 J/m², as the mean of its two sides."]}, "run_times": {"this_property": ["The learned potential PET-OMat, first guess at the structure, which DFT may not use (4 atoms): 9 s on 4 vCPUs (Intel Xeon).", "The learned potential PET-OMat, screening and relaxations of candidate slabs, 4 runs (at most 128 atoms): from 18 s (1 face) to 3.4 min (12 faces) on 16 vCPUs, summing to 4.8 min.", "r²SCAN+rVV10 single point, 16 runs: from 21 s (28 atoms, 8 k-points, cell with vacuum) to 4.0 min (56 atoms, 36 k-points, cell with vacuum) on 16 vCPUs, summing to 22 min.", "r²SCAN+rVV10 single point, 8 runs: from 18 s (4 atoms, 240 k-points) to 5.0 min (40 atoms, 16 k-points, cell with vacuum) on 4 vCPUs, summing to 14 min.", "r²SCAN+rVV10 relaxation in a fixed cell, 2 runs (28 atoms, cell with vacuum): 98 s (10 k-points, 4 steps) and 4.6 min (9 k-points, 5 steps) on 4 vCPUs.", "r²SCAN+rVV10 relaxation in a fixed cell, 6 runs (cell with vacuum): from 41 s (28 atoms, 10 k-points, 4 steps) to 4.0 min (56 atoms, 9 k-points, 7 steps) on 16 vCPUs (AMD EPYC), summing to 9.5 min.", "r²SCAN+rVV10 single point with band energies, 4 runs (cell with vacuum): from 1.8 min (40 atoms, 21 k-points, bands at 18 k-points) to 3.5 min (56 atoms, 16 k-points, bands at 14 k-points) on 16 vCPUs (AMD EPYC), summing to 9.5 min.", "r²SCAN+rVV10 single point with band energies, 2 runs (4 atoms, bands at 1 k-point): 6 s (108 k-points) and 10 s (196 k-points) on 4 vCPUs (AMD EPYC).", "HSE06 single point (4 atoms, 108 k-points): 14 s on 16 vCPUs (Intel Xeon).", "HSE06 single point, 3 runs (28 atoms, cell with vacuum): from 20 min (9 k-points) to 25 min (8 k-points) on 16 vCPUs (AMD EPYC), summing to 69 min.", "HSE06 single point (40 atoms, 4 k-points, cell with vacuum): 24 min on 32 vCPUs (AMD EPYC).", "Together these used 45 vCPU-hours.", "These runs were for 5 cuts of its faces together."]}}